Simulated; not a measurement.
{"formula": "SrLaMnO4", "space_group": "I4mm", "property": "magnetic moments under pressure", "method": {"name": "r²SCAN+U (U = 1.7 eV on Mn), from cells of slightly less and more volume with the shape and atoms relaxed, at 0 K", "program": "dft", "known_error": "In our tests of r²SCAN on three strongly magnetic metals, the net moment's fall with pressure was within 12% of the measured one in two of them, but three times too small in YFe₂, and in 29 crystals whose d ln m/d ln V was 1 or more, another meta-GGA found no magnetic order in half, and typically differed by a factor of two in the rest."}, "notes": ["The remaining notes are on the crystal's structure and ground state.", "r²SCAN+U can choose the wrong magnetic order, or give one to a crystal that really has none."], "caution": "The crystal's structure or ground state is in some doubt; see the notes after the results.", "structure": {"cell": {"a": 3.847, "c": 12.774}, "sites": [["Sr", "2a", 0, 0, 0], ["La", "2a", 0, 0, 0.2856], ["Mn", "2a", 0, 0, 0.639], ["O", "2a", 0, 0, 0.4682], ["O", "2a", 0, 0, 0.8093], ["O", "4b", 0, 0.5, 0.1469]], "relaxed_in": "r²SCAN+U (U = 1.7 eV on Mn)", "starting_structure": "a calculated one from the Alexandria database"}, "values": {"log_moment_slope_with_log_volume": 0.24, "hydrostatic_bulk_modulus_GPa": 148}, "ground_state": {"method": "r²SCAN+U", "program": "dft", "energy_above_hull_meV_per_atom": 1, "magnetic_order": "ferromagnetic", "kind_of_order_is_decided_in_this_method": false}, "notes_on_the_results": {"notes": ["With 2% less and more volume (steps of 0.02 in ln V), and the shape and atoms relaxed, in the same magnetic order, the pressure changes by +3.10 and −2.81 GPa, which is a bulk modulus of 148 GPa. Each 1% of volume changes a by 0.36% and c by 0.27%.", "The integral of the spin density's size, which is 0.60 μB per atom, changes by −0.45% when squeezed and by +0.51% when stretched, so d ln m/d ln V is 0.24. The net moment doesn't change.", "The remaining notes are on the crystal's structure and ground state.", "The magnetic order is undecided, since the lowest states are too close to rank with confidence.", "The Mn ions lie on a symmetry axis and, by a rough count from the net moment, may have their d level partly filled, and no run started from a Jahn–Teller distortion that alternates from ion to ion. So r²SCAN+U could have missed a gap that needs such a distortion, or an order of the orbitals or charges.", "The crystal comes out as a metal with its U, which suits insulators: a U favours moments, and an order of charges or orbitals that would open a gap can be missed."]}, "run_times": {"this_property": ["r²SCAN+U relaxation in a fixed cell, 7 runs (7 atoms, 972 k-points, spin-polarised): from 25 s to 32 s (both of those: 4 steps) on 16 vCPUs (AMD EPYC), summing to 3.1 min."]}}